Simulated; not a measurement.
{"formula": "Ag3NiCl6", "space_group": "R-3", "property": "orbital make-up of the electronic states", "method": {"name": "r²SCAN+U (U = 2.4 eV on Ni), with Löwdin's projections of the states", "program": "our DFT code", "known_error": "In our tests on eleven compounds of Cr to Ni, VASP's U, which acts on other orbitals than our DFT code's, gave the d states 1 to 9 points more of the valence edge, in one made the lowest empty state another band's, and moved the d states' centre up by up to 0.4 eV and the anion's p down by up to 0.6 in the five where those were compared, while another choice of orbitals often changes a share by 10 to 60% of itself."}, "notes": ["Our DFT code projects the states on free atoms' orbitals, made orthogonal by Löwdin's method, and our own script averages over energy, so counts and shares are approximate.", "A shell's centre is the mean energy of the middle 80% of its filled states, over all its element's atoms, and its marks are the means around their 10% and 90% points. Its count includes its share of the bonds, so a formally empty shell has one too.", "Energies are from the Fermi level, and states are counted down to −12 eV, or −17 for Cl 3p. A shell may have gaps between its marks, so its centre is a mean and needn't be a level. Weight in a distant band can pull a mark far out, and the centre too.", "The U lowers the filled states of the shell that it acts on and raises the empty ones, so these figures depend on its size.", "Densities of states are of both spins, and are converged to about 5%, except beside narrow peaks and in dips. Those at the Fermi level are averaged over about 0.1 eV, so beside a steep edge they take in its tail.", "The rest of the states lies in shells that aren't named, such as most elements' outer s, or in no orbital, as between the atoms. Most metals' empty p shells aren't projected on, so their neighbours' counts and shares take in part of that weight.", "The remaining notes are on the crystal's structure and ground state.", "r²SCAN+U can choose the wrong magnetic order, or give one to a crystal that really has none."], "caution": "The crystal's structure or ground state is in some doubt; see the notes after the results.", "values": {"filled_shells": {"Ag 4d": {"electrons_per_atom": 9.8, "centre_eV": -2.33, "lower_mark_eV": -3.9, "upper_mark_eV": -0.8}, "Ni 3d": {"electrons_per_atom": 8.3, "centre_eV": -3.87, "lower_mark_eV": -5.8, "upper_mark_eV": -2.2}, "Cl 3p": {"electrons_per_atom": 5.6, "centre_eV": -2.82, "lower_mark_eV": -4.7, "upper_mark_eV": -0.7}}, "states_at_the_fermi_level_per_eV_per_atom": 0.38, "mean_states_per_eV_per_atom_in_ranges_from_the_fermi_level": {"−1.5 to 0 eV": 0.99, "−0.3 to 0 eV": 0.8, "0 to 0.3 eV": 0.34, "0 to 1.5 eV": 0.067}, "shares_at_the_fermi_level_percent": {"Cl 3p": 56, "Ag 4d": 41, "Ni 3d": 1, "the rest": 2}, "states_at_the_fermi_level_per_eV_per_atom_of_its_element": {"Ag 4d": 0.52, "Ni 3d": 0.052, "Cl 3p": 0.36}}, "structure": {"cell": {"a": 11.083, "c": 12.538}, "sites": [["Ag", "18f", 0.0458, 0.2811, 0.1981], ["Ni", "3a", 0, 0, 0], ["Ni", "3b", 0, 0, 0.5], ["Cl", "18f", 0.0025, 0.1839, 0.3929], ["Cl", "18f", 0.0126, 0.1803, 0.885]], "relaxed_in": "r²SCAN+U (U = 2.4 eV on Ni)", "starting_structure": "a calculated one from the Alexandria database"}, "ground_state": {"method": "r²SCAN+U", "program": "our DFT code", "energy_above_hull_meV_per_atom": 57, "magnetic_order": "ferromagnetic", "kind_of_order_is_decided_in_this_method": false}, "notes_on_the_results": {"notes": ["Within 1.5 eV of the Fermi level the density of states, per eV and atom and averaged over about 0.1 eV, is highest (1.81) at the lower end of that range. Within 1.5 eV of the Fermi level it is lowest (0.000) at +1.25 eV.", "The remaining notes are on the crystal's structure and ground state.", "The magnetic order is undecided, since the lowest states are too close to rank with confidence.", "The electrons with a U may settle in several states, and this is the lowest that a search found in this cell.", "The crystal comes out as a metal with its U, which suits insulators: a U favours moments, and an order of charges or orbitals that would open a gap can be missed."]}, "run_times": {"this_property": ["Our DFT code, r²SCAN+U single point with density of states (20 atoms, 5×5×5 k-mesh, 9×9×9 k-mesh for the density of states, spin-polarised): 2.5 min on 16 vCPUs (Intel Xeon)."]}}